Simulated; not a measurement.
{"formula": "BaAg2TiF8", "space_group": "P2/m", "property": "dielectric response", "method": {"name": "r²SCAN perturbation theory, at 0 K", "program": "dft", "known_error": "In our tests against measurements, in r²SCAN, electronic permittivities under 5, in transition metals' compounds, were typically 10% off (4 crystals), and static ones under 20 were 4% off (85, mostly measured at room temperature)."}, "notes": ["The indices and the reflectance, at normal incidence, hold well below the gap and above the vibrations, and the polarisability is by Clausius and Mossotti's relation. A single permittivity is a mean over directions, and the single index and the reflectance follow from the mean electronic permittivity. The principal indices are listed lowest first, and the birefringence is their spread.", "Tensors have x along a and y in the plane of a and b, and a Born tensor is that of the atom at its site's listed position, with a row for each direction of the field. An element's sites are numbered in the structure's order.", "The listed frequencies are harmonic, at Γ and transverse, with each degenerate set given once. Stability away from Γ wasn't calculated.", "The remaining notes are on the crystal's structure and ground state.", "r²SCAN puts Cu's and Ag's filled d levels too high, so such a compound's gap is typically 1 to 2 eV too narrow, and can close."], "values": {"static_permittivity": 10.2, "electronic_permittivity": 2.75, "ionic_permittivity": 7.49, "refractive_index": 1.66, "principal_refractive_indices": [1.633, 1.662, 1.684], "birefringence": 0.051, "reflectance_below_the_gap": 0.062, "electronic_polarisability_Å3_per_formula_unit": 16.6, "static_permittivity_tensor": [[12.9, 0, 3.45], [0, 7.97, 0], [3.45, 0, 9.83]], "electronic_permittivity_tensor": [[2.7, 0, 0.07], [0, 2.76, 0], [0.07, 0, 2.8]], "born_charges_e": [{"site": "Ag", "mean": 1.33, "tensor": [[0.98, 0, -0.16], [0, 1.56, 0], [-0.23, 0, 1.46]]}, {"site": "Ba", "mean": 2.72, "tensor": [[3.05, 0, 0.09], [0, 2.91, 0], [0.12, 0, 2.2]]}, {"site": "Ti", "mean": 4.77, "tensor": [[4.7, 0, 0.24], [0, 4.72, 0], [0.53, 0, 4.89]]}, {"site": "F1", "mean": -1.29, "tensor": [[-1.32, 0, 0], [0, -1.36, 0], [0.04, 0, -1.2]]}, {"site": "F2", "mean": -1.25, "tensor": [[-1.5, 0, -0.86], [0, -0.79, 0], [-0.82, 0, -1.47]]}, {"site": "F3", "mean": -1.27, "tensor": [[-1.02, -0.35, 0.43], [-0.31, -1.61, 0.47], [0.34, 0.53, -1.17]]}], "infrared_active_frequencies_cm-1": [46, 57, 83, 84, 107, 149, 152, 157, 167, 193, 235, 240, 265, 293, 312, 487, 554, 569], "permittivity_that_each_adds": [2.51, 0.53, 0.07, 0.36, 0.09, 0.62, 0.07, 0.35, 0.74, 0.53, 0.24, 0.0, 0.46, 0.08, 0.04, 0.31, 0.3, 0.21], "other_optical_frequencies_cm-1": [42, 69, 69, 99, 123, 164, 188, 190, 272, 283, 308, 342, 450, 461, 590], "highest_polar_longitudinal_frequency_cm-1": 644}, "structure": {"cell": {"a": 4.525, "b": 7.607, "c": 5.509, "beta": 96.06}, "sites": [["Ag", "2i", 0, 0.2541, 0], ["Ba", "1g", 0.5, 0, 0.5], ["Ti", "1h", 0.5, 0.5, 0.5], ["F", "2m", 0.0209, 0, 0.7538], ["F", "2n", 0.1547, 0.5, 0.2824], ["F", "4o", 0.3648, 0.3182, 0.6931]], "relaxed_in": "r²SCAN", "starting_structure": "a calculated one from the Alexandria database"}, "ground_state": {"method": "r²SCAN", "program": "dft", "energy_above_hull_meV_per_atom": 79, "magnetic_order": "none"}, "notes_on_the_results": {"notes": ["Of the 7.49 that the ions add to the mean permittivity, 2.51 comes from the vibration at 46 cm⁻¹ (kinetic energy 59% F, 23% Ba and 14% Ti), 0.74 from that at 167 cm⁻¹ (79% F and 16% Ag) and 0.62 from that at 149 cm⁻¹ (68% F and 21% Ba). The polar vibrations' mean frequency, weighted by what each adds and taken over inverse squares, is 70 cm⁻¹.", "The lowest optical vibration's kinetic energy is 97% Ag, and the highest one's 100% F.", "The structure's symmetry forbids piezoelectricity."]}, "run_times": {"this_property": ["r²SCAN DFPT Γ-point phonons, permittivity and Born charges with their ground state (12 atoms, 84 k-points, further k-points of its own for the field's response): 46 s on 16 vCPUs (Intel Xeon)."]}}